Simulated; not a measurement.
{"formula": "Ba2Gd(CO3)2F3", "space_group": "Pbcn", "property": "dielectric response", "method": {"name": "r²SCAN finite displacements for the vibrations and the Born charges, by forces and Berry phases, and HSE06 perturbation theory for the electronic permittivity, at 0 K, in its magnetic order", "program": "dft", "known_error": "In our tests of this method on magnetic insulators in which HSE06 gave a value, most of them with a U, the electronic permittivity was typically 5% from the measured one (12 crystals, whose mean errors reached 10%), and the static one typically 7% (15, many measured at room temperature, whose mean errors reached 21%)."}, "notes": ["Perturbation theory here doesn't take r²SCAN with spin, so the electronic permittivity is HSE06's, on the same structure.", "The indices and the reflectance, at normal incidence, hold well below the gap and above the vibrations, and the polarisability is by Clausius and Mossotti's relation. A single permittivity is a mean over directions, and the single index and the reflectance follow from the mean electronic permittivity. The principal indices are listed lowest first, and the birefringence is their spread.", "Tensors have x along a and y in the plane of a and b, and a Born tensor is that of the atom at its site's listed position, with a row for each direction of the field. An element's sites are numbered in the structure's order.", "The listed frequencies are harmonic, at Γ and transverse, with each degenerate set given once. Stability away from Γ wasn't calculated.", "The remaining notes are on the crystal's structure and ground state.", "The gap in r²SCAN is typically 20 to 30% too narrow, by our tests.", "r²SCAN can choose the wrong magnetic order, or give one to a crystal that really has none."], "caution": "The crystal's structure or ground state is in some doubt; see the notes after the results.", "structure": {"cell": {"a": 9.521, "b": 6.97, "c": 11.871}, "sites": [["Ba", "8d", 0.1201, 0.2393, 0.0712], ["Gd", "4c", 0, 0.7734, 0.25], ["C", "8d", 0.1944, 0.4791, 0.3219], ["O", "8d", 0.0888, 0.4803, 0.8861], ["O", "8d", 0.1897, 0.4585, 0.7191], ["O", "8d", 0.2025, 0.1181, 0.8583], ["F", "4c", 0, 0.1059, 0.25], ["F", "8d", 0.0956, 0.1493, 0.5756]], "relaxed_in": "r²SCAN", "starting_structure": "a measured one from the Crystallography Open Database"}, "values": {"static_permittivity": 8.68, "electronic_permittivity": 2.67, "ionic_permittivity": 6.01, "refractive_index": 1.63, "principal_refractive_indices": [1.609, 1.646, 1.648], "birefringence": 0.039, "reflectance_below_the_gap": 0.058, "electronic_polarisability_Å3_per_formula_unit": 16.8, "static_permittivity_tensor": [[9.87, 0, 0], [0, 8.4, 0], [0, 0, 7.76]], "electronic_permittivity_tensor": [[2.71, 0, 0], [0, 2.59, 0], [0, 0, 2.72]], "born_charges_e": [{"site": "Ba", "mean": 2.74, "tensor": [[2.51, -0.01, -0.11], [-0.05, 2.62, -0.08], [0.08, -0.06, 3.08]]}, {"site": "Gd", "mean": 3.73, "tensor": [[3.97, 0, 0.47], [0, 4.01, 0], [0.25, 0, 3.23]]}, {"site": "C", "mean": 2.21, "tensor": [[2.78, -1.32, -0.04], [-1.39, 1.34, -0.69], [-0.22, -0.65, 2.5]]}, {"site": "O1", "mean": -1.63, "tensor": [[-1.94, -0.32, 0.52], [-0.37, -1.3, 0.07], [0.49, 0.03, -1.66]]}, {"site": "O2", "mean": -1.59, "tensor": [[-1.3, -0.33, -0.04], [-0.34, -1.36, -0.35], [0.03, -0.4, -2.12]]}, {"site": "O3", "mean": -1.6, "tensor": [[-2.19, 1.0, 0.29], [1.04, -1.32, -0.32], [0.23, -0.29, -1.29]]}, {"site": "F1", "mean": -1.31, "tensor": [[-1.02, 0, 0.31], [0, -1.61, 0], [0.31, 0, -1.31]]}, {"site": "F2", "mean": -1.33, "tensor": [[-1.34, 0.1, 0.09], [0.06, -1.18, -0.13], [0.05, -0.11, -1.46]]}], "infrared_active_frequencies_cm-1": [64, 73, 79, 88, 94, 99, 102, 111, 130, 132, 134, 138, 147, 149, 158, 161, 175, 182, 187, 189, 196, 198, 201, 212, 216, 221, 233, 233, 237, 242, 250, 259, 261, 262, 264, 265, 275, 278, 287, 295, 331, 340, 342, 694, 698, 699, 712, 717, 728, 844, 846, 851, 1086, 1088, 1089, 1400, 1402, 1417, 1483, 1499, 1511], "permittivity_that_each_adds": [0.1, 0.01, 0.02, 0.75, 0.0, 0.0, 0.03, 0.53, 0.08, 0.06, 0.02, 0.0, 0.5, 0.02, 0.11, 0.03, 0.17, 0.12, 0.02, 0.02, 0.21, 1.01, 0.95, 0.0, 0.23, 0.0, 0.0, 0.02, 0.02, 0.14, 0.0, 0.0, 0.02, 0.24, 0.12, 0.0, 0.11, 0.03, 0.01, 0.0, 0.01, 0.01, 0.04, 0.0, 0.0, 0.0, 0.0, 0.0, 0.0, 0.0, 0.01, 0.0, 0.0, 0.0, 0.0, 0.0, 0.01, 0.08, 0.01, 0.04, 0.09], "other_optical_frequencies_cm-1": [52, 60, 67, 69, 73, 79, 81, 82, 86, 92, 93, 102, 102, 105, 106, 109, 111, 115, 117, 127, 129, 130, 143, 148, 152, 153, 158, 163, 163, 174, 177, 181, 185, 190, 195, 196, 196, 199, 202, 208, 216, 216, 218, 223, 223, 225, 229, 230, 231, 232, 241, 243, 246, 247, 254, 255, 258, 259, 262, 270, 272, 272, 272, 274, 277, 280, 287, 288, 293, 316, 328, 330, 339, 341, 694, 697, 698, 698, 699, 713, 716, 720, 720, 728, 844, 846, 851, 855, 855, 1087, 1088, 1088, 1088, 1090, 1380, 1389, 1391, 1419, 1466, 1495, 1502, 1525, 1554, 1584], "highest_polar_longitudinal_frequency_cm-1": 1587}, "ground_state": {"method": "r²SCAN", "program": "dft", "energy_above_hull_meV_per_atom": 0, "magnetic_order": "ferromagnetic", "kind_of_order_is_decided_in_this_method": false}, "notes_on_the_results": {"notes": ["Of the 6.01 that the ions add to the mean permittivity, 1.01 comes from the vibration at 198 cm⁻¹ (kinetic energy 41% F, 29% O and 22% Gd), 0.95 from that at 201 cm⁻¹ (37% O, 35% F and 21% Gd) and 0.75 from that at 88 cm⁻¹ (52% Ba, 22% Gd and 17% O). The polar vibrations' mean frequency, weighted by what each adds and taken over inverse squares, is 149 cm⁻¹. That leaves out those under 73 cm⁻¹, which together add only 0.10.", "The lowest optical vibration's kinetic energy is 41% Gd, 30% Ba and 18% O, and the highest one's 72% C and 28% O.", "The structure's symmetry forbids piezoelectricity.", "For comparison, the crystal was relaxed again and calculated wholly in PBEsol. Its volume there is 2.0% smaller. Its gap on the k-mesh is then 3.40 eV. That gives a mean electronic permittivity of 2.98 and a static one of 9.55, with the lowest vibration at 52 cm⁻¹. That relaxation, and any run in PBEsol with phonons or Berry phases, count in this record's times, but not in its values.", "The remaining notes are on the crystal's structure and ground state.", "The magnetic order is undecided, since the lowest states are too close to rank with confidence."]}, "run_times": {"this_property": ["r²SCAN finite-difference Γ-point phonons with their ground state (56 atoms, 12 k-points, spin-polarised): 21 min on 16 vCPUs (Intel Xeon).", "r²SCAN single point with Berry-phase polarisation, 43 runs (56 atoms, 24 k-points, spin-polarised): 36 s to 1.8 min each on 16 vCPUs, summing to 51 min.", "HSE06 single point (56 atoms, 4 k-points, spin-polarised): 79 s on 16 vCPUs (Intel Xeon).", "HSE06 DFPT permittivity and Born charges with their ground state (56 atoms, 4 k-points, further k-points of its own for the field's response, spin-polarised): 15 min on 32 vCPUs (Intel Xeon).", "PBEsol single point (56 atoms, 12 k-points, spin-polarised): 36 s on 4 vCPUs (AMD EPYC).", "PBEsol single point (56 atoms, 48 k-points, spin-polarised): 34 s on 16 vCPUs (AMD EPYC).", "PBEsol relaxation (56 atoms, 12 k-points, spin-polarised, 6 steps): 20 s on 16 vCPUs (AMD EPYC).", "PBEsol single point with band energies, 3 runs (56 atoms, 48 k-points, spin-polarised): from 43 s (bands at 8 k-points) to 71 s (bands at 46 k-points) on 16 vCPUs (AMD EPYC), summing to 2.8 min.", "PBEsol DFPT Γ-point phonons, permittivity and Born charges with their ground state (56 atoms, 12 k-points, further k-points of its own for the field's response, spin-polarised): 11 min on 16 vCPUs (Intel Xeon).", "Together these used 31 vCPU-hours."]}}